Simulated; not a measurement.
{"formula": "SrZn2F6", "space_group": "P-31m", "property": "band gap under pressure", "method": {"name": "r²SCAN, from cells of slightly less and more volume with the shape and atoms relaxed, at 0 K", "program": "dft", "known_error": "In our tests of r²SCAN on nine mostly stiff crystals without moments, the gap's dE/d ln V was on average 1.0 eV from the measured one and its dE/dP 7 meV per GPa, though a soft crystal's error per GPa can be many times that."}, "notes": ["The remaining notes are on the crystal's structure and ground state.", "The gap of a halide in r²SCAN is typically 25 to 35% too narrow, by our tests."], "structure": {"cell": {"a": 5.308, "c": 5.215}, "sites": [["Sr", "1a", 0, 0, 0], ["Zn", "2d", "1/3", "2/3", 0.5], ["F", "6k", 0.3648, 0, 0.2853]], "relaxed_in": "r²SCAN", "starting_structure": "a calculated one from the Alexandria database"}, "values": {"gap_slope_with_pressure_meV_per_GPa": 29.2, "gap_slope_with_log_volume_eV": -2.15, "least_direct_gap_slope_with_log_volume_eV": -2.56, "hydrostatic_bulk_modulus_GPa": 73.8}, "ground_state": {"method": "r²SCAN", "program": "dft", "energy_above_hull_meV_per_atom": 13, "band_gap_eV": 5.37, "magnetic_order": "none"}, "notes_on_the_results": {"notes": ["With 2% less and more volume (steps of 0.02 in ln V), and the shape and atoms relaxed, the pressure changes by +1.52 and −1.43 GPa, which is a bulk modulus of 73.8 GPa. Each 1% of volume changes a by 0.23% and c by 0.55%.", "The r²SCAN gap changes by +42 meV when squeezed and by −44 meV when stretched, so dE/d ln V is −2.15 eV and dE/dP is 29.2 meV per GPa.", "The least direct gap changes by +50 meV when squeezed and by −52 meV when stretched, so its dE/d ln V is −2.56 eV and its dE/dP is 34.7 meV per GPa."]}, "run_times": {"this_property": ["r²SCAN relaxation in a fixed cell, 7 runs (9 atoms, 7×7×7 k-mesh): from 5 s to 11 s (both of those: 4 steps) on 16 vCPUs (AMD EPYC), summing to 49 s.", "r²SCAN single point with band energies, 3 runs (9 atoms, 81 k-points, bands at 40 k-points): 10 to 11 s each on 4 vCPUs (AMD EPYC), summing to 32 s.", "Together these used 15 vCPU-minutes."]}}